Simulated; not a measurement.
{"material": "Au(001) on SrVO₃(110) (cubic perovskite structure)", "family": "metal films on metallic oxides", "design": {"metal": "Au(001)", "substrate": "SrVO3(110)"}, "interface": "Au(001) on SrVO₃(110) (cubic perovskite structure)", "metal_structure": "fcc", "model": "A clean film on a clean face, at 0 K. It is strained to a common cell with at least six of its atoms to a layer, and never to a smaller one or a multiple of that, even where the two lattices match, so it usually meets the face at many different sites. The work of adhesion is the work to part them, or twice the metal's surface energy if that is less. The contact angle follows from it by the Young–Dupré equation.", "method": "r²SCAN+rVV10 with PAW at 450 eV, in the DFT code. The learned potential PET-MAD searched for the face's reconstruction and the film's placing, and DFT relaxed the lowest that it found, with the ceramic's lower half held and the film's outer layers rigid. There is no dipole correction. Each material's crystal and surface energy, and an insulator's band edges, were calculated once beforehand, and aren't among this design's timed runs.", "check_against_measurements": {"summary": "No measurement of wetting was found for these crystals, so the values are unchecked. On insulating oxides and halides, the same method's changes were 0.73 J/m² off, against 0.84 for predicting none.", "properties": {}}, "warnings": ["This face is polar, so half of its outermost plane was moved to the slab's other side. A real one may be compensated otherwise."], "caution": "Some of these results are doubtful; see the notes after them.", "work_of_adhesion_J_per_m2": 0.82, "work_to_part_J_per_m2": 0.82, "work_to_part_before_sides_relax_J_per_m2": 0.95, "work_to_part_by_PET_MAD_J_per_m2": 0.39, "given_back_as_sides_relax_J_per_m2": {"film": 0.04, "ceramic": 0.09}, "contact_angle_degrees": 114, "metal_surface_energy_J_per_m2": 1.39, "ceramic_surface_energy_mean_of_both_faces_J_per_m2": 1.66, "first_layer_above_highest_ceramic_atom_angstrom": 2.14, "first_layer_to_nearest_ceramic_atom": {"Au–O": {"least_angstrom": 2.3, "mean_angstrom": 2.96, "film_atoms": 8, "film_atoms_near_the_least": 2, "near_means_within_angstrom": 0.35}, "Au–V": {"least_angstrom": 3.39, "mean_angstrom": 3.68, "film_atoms": 8, "film_atoms_near_the_least": 4, "near_means_within_angstrom": 0.35}, "Au–Sr": {"least_angstrom": 3.46, "mean_angstrom": 3.57, "film_atoms": 8, "film_atoms_near_the_least": 8, "near_means_within_angstrom": 0.35}}, "in_the_top_angstrom_of_a_cell_of_the_bare_face": "1 O", "area_angstrom2": 61.8, "film_principal_strains": [-0.0124, -0.0689], "angle_as_laid_between_film_shortest_in_plane_bond_and_face_shortest_repeat_degrees": 0.0, "k_mesh": [5, 2, 1], "crystals": ["SrVO₃ is indexed in Pm-3m, with a = 3.818 Å, as DFT relaxed it. It started from the Crystallography Open Database's entry 1512117, which PET-MAD relaxed first."], "structure_relaxed_by_PET_MAD": {"cell_angstrom": [[-5.399, 0.0, 0.0], [0.0, -11.453, 0.0], [0.0, 0.0, 30.14]], "elements": ["O", "O", "O", "V", "V", "V", "O", "O", "O", "Sr", "Sr", "Sr", "O", "O", "O", "O", "O", "O", "V", "V", "V", "O", "O", "O", "Sr", "Sr", "Sr", "O", "O", "O", "O", "O", "O", "V", "V", "V", "O", "O", "O", "Sr", "Sr", "Sr", "O", "O", "O", "O", "O", "O", "V", "V", "V", "O", "O", "O", "Sr", "Sr", "Sr", "O", "O", "O", "Au", "Au", "Au", "Au", "Au", "Au", "Au", "Au", "Au", "Au", "Au", "Au", "Au", "Au", "Au", "Au", "Au", "Au", "Au", "Au", "Au", "Au", "Au", "Au", "Au", "Au", "Au", "Au", "Au", "Au", "Au", "Au"], "positions_angstrom": [[-1.288, -5.726, 5.5], [-1.288, -1.908, 5.5], [-1.288, -9.543, 5.5], [-2.525, -5.718, 6.653], [-2.525, -1.9, 6.653], [-2.525, -9.536, 6.653], [-2.823, -7.637, 6.605], [-2.823, -3.819, 6.605], [-2.823, -0.001, 6.605], [-0.014, -7.632, 6.672], [-0.014, -3.814, 6.672], [-0.014, -11.45, 6.672], [-1.47, -5.727, 8.088], [-1.47, -1.909, 8.088], [-1.47, -9.545, 8.088], [-4.181, -5.727, 7.831], [-4.181, -1.909, 7.831], [-4.181, -9.544, 7.831], [-0.019, -5.728, 9.356], [-0.019, -1.91, 9.356], [-0.019, -9.545, 9.356], [-0.011, -7.635, 9.327], [-0.011, -3.817, 9.327], [-0.011, -11.453, 9.327], [-2.765, -7.636, 9.336], [-2.765, -3.818, 9.336], [-2.765, -11.453, 9.336], [-4.049, -5.727, 10.686], [-4.049, -1.909, 10.686], [-4.049, -9.545, 10.686], [-1.35, -5.727, 10.686], [-1.35, -1.909, 10.686], [-1.35, -9.545, 10.686], [-2.718, -5.729, 12.049], [-2.713, -1.908, 12.05], [-2.718, -9.541, 12.049], [-2.704, -7.635, 12.047], [-2.701, -3.818, 12.05], [-2.701, 0.001, 12.05], [-0.057, -7.637, 12.045], [-0.056, -3.817, 12.043], [-0.056, -0.002, 12.044], [-1.474, -5.733, 13.546], [-1.484, -1.908, 13.54], [-1.476, -9.538, 13.547], [-4.161, -5.723, 13.275], [-4.166, -1.909, 13.275], [-4.162, -9.549, 13.275], [-5.243, -5.73, 14.699], [-5.236, -1.91, 14.71], [-5.243, -9.543, 14.7], [-0.046, -7.634, 14.718], [-0.066, -3.815, 14.715], [-0.065, -0.001, 14.718], [-2.645, -7.634, 14.924], [-2.657, -3.824, 14.87], [-2.657, -11.448, 14.872], [-3.978, -5.715, 15.854], [-3.983, -1.91, 15.856], [-3.976, -9.552, 15.854], [-6.617, -17.618, 17.958], [-6.585, -14.755, 18.02], [-6.588, -11.904, 18.025], [-6.63, -20.497, 17.961], [-9.317, -17.635, 18.209], [-9.283, -14.767, 18.251], [-9.286, -11.897, 18.252], [-9.33, -20.487, 18.209], [-7.911, -19.055, 20.32], [-7.906, -16.203, 20.352], [-7.907, -13.328, 20.377], [-7.911, -10.452, 20.354], [-5.231, -19.056, 20.35], [-5.23, -16.2, 20.367], [-5.232, -13.33, 20.381], [-5.234, -10.459, 20.37], [-6.53, -17.616, 22.59], [-6.53, -14.752, 22.59], [-6.53, -11.889, 22.59], [-6.53, -20.479, 22.59], [-9.23, -17.616, 22.59], [-9.23, -14.752, 22.59], [-9.23, -11.889, 22.59], [-9.23, -20.479, 22.59], [-7.88, -19.048, 24.64], [-7.88, -16.184, 24.64], [-7.88, -13.321, 24.64], [-7.88, -10.458, 24.64], [-5.18, -19.048, 24.64], [-5.18, -16.184, 24.64], [-5.18, -13.321, 24.64], [-5.18, -10.458, 24.64]]}, "structure_relaxed_by_DFT": {"cell_angstrom": [[-5.399, 0.0, 0.0], [0.0, -11.453, 0.0], [0.0, 0.0, 30.14]], "elements": ["O", "O", "O", "V", "V", "V", "O", "O", "O", "Sr", "Sr", "Sr", "O", "O", "O", "O", "O", "O", "V", "V", "V", "O", "O", "O", "Sr", "Sr", "Sr", "O", "O", "O", "O", "O", "O", "V", "V", "V", "O", "O", "O", "Sr", "Sr", "Sr", "O", "O", "O", "O", "O", "O", "V", "V", "V", "O", "O", "O", "Sr", "Sr", "Sr", "O", "O", "O", "Au", "Au", "Au", "Au", "Au", "Au", "Au", "Au", "Au", "Au", "Au", "Au", "Au", "Au", "Au", "Au", "Au", "Au", "Au", "Au", "Au", "Au", "Au", "Au", "Au", "Au", "Au", "Au", "Au", "Au", "Au", "Au"], "positions_angstrom": [[-1.288, -5.726, 5.5], [-1.288, -1.908, 5.5], [-1.288, -9.543, 5.5], [-2.525, -5.718, 6.653], [-2.525, -1.9, 6.653], [-2.525, -9.536, 6.653], [-2.823, -7.637, 6.605], [-2.823, -3.819, 6.605], [-2.823, -0.001, 6.605], [-0.014, -7.632, 6.672], [-0.014, -3.814, 6.672], [-0.014, -11.45, 6.672], [-1.47, -5.727, 8.088], [-1.47, -1.909, 8.088], [-1.47, -9.545, 8.088], [-4.181, -5.727, 7.831], [-4.181, -1.909, 7.831], [-4.181, -9.544, 7.831], [-0.019, -5.728, 9.356], [-0.019, -1.91, 9.356], [-0.019, -9.545, 9.356], [-0.011, -7.635, 9.327], [-0.011, -3.817, 9.327], [-0.011, -11.453, 9.327], [-2.765, -7.636, 9.336], [-2.765, -3.818, 9.336], [-2.765, -11.453, 9.336], [-4.049, -5.727, 10.686], [-4.049, -1.909, 10.686], [-4.049, -9.545, 10.686], [-1.35, -5.727, 10.686], [-1.35, -1.909, 10.686], [-1.35, -9.545, 10.686], [-2.72, -5.727, 12.041], [-2.712, -1.909, 12.033], [-2.72, -9.544, 12.04], [-2.708, -7.636, 12.049], [-2.706, -3.817, 12.044], [-2.706, -0.0, 12.043], [-0.052, -7.636, 12.045], [-0.054, -3.821, 12.048], [-0.055, 0.002, 12.048], [-1.475, -5.724, 13.521], [-1.475, -1.908, 13.528], [-1.474, -9.547, 13.522], [-4.184, -5.721, 13.254], [-4.176, -1.908, 13.266], [-4.183, -9.551, 13.255], [-5.232, -5.734, 14.712], [-5.216, -1.912, 14.707], [-5.231, -9.542, 14.712], [-0.052, -7.635, 14.712], [-0.069, -3.817, 14.735], [-0.07, 0.0, 14.737], [-2.614, -7.636, 14.842], [-2.628, -3.822, 14.84], [-2.631, -11.45, 14.839], [-3.903, -5.728, 15.787], [-3.94, -1.909, 15.826], [-3.906, -9.541, 15.79], [-6.612, -17.613, 17.78], [-6.607, -14.757, 17.955], [-6.603, -11.895, 17.959], [-6.605, -20.493, 17.79], [-9.314, -17.623, 18.043], [-9.304, -14.76, 18.092], [-9.299, -11.887, 18.098], [-9.307, -20.477, 18.044], [-7.935, -19.05, 20.122], [-7.931, -16.209, 20.167], [-7.93, -13.326, 20.201], [-7.93, -10.44, 20.172], [-5.256, -19.05, 20.136], [-5.249, -16.204, 20.171], [-5.246, -13.325, 20.195], [-5.248, -10.443, 20.174], [-6.576, -17.621, 22.351], [-6.576, -14.757, 22.351], [-6.576, -11.894, 22.351], [-6.576, -20.484, 22.351], [-9.276, -17.621, 22.351], [-9.276, -14.757, 22.351], [-9.276, -11.894, 22.351], [-9.276, -20.484, 22.351], [-7.926, -19.052, 24.401], [-7.926, -16.189, 24.401], [-7.926, -13.326, 24.401], [-7.926, -10.462, 24.401], [-5.226, -19.052, 24.401], [-5.226, -16.189, 24.401], [-5.226, -13.326, 24.401], [-5.226, -10.462, 24.401]]}, "notes_on_the_results": {"known_limit": "The work to part is the strained film's, while the metal's surface energy is the unstrained one. The contact angle, the cap on the work of adhesion and any interface energy therefore mix the two, and may be biased where the strain changes the film's area by over 5%, as it does in this cell. The size of that bias wasn't calculated. There is no Hubbard U, and no spin unless the metal is a magnet, so the oxide's metal ions at the cut face may be poorly described. "}, "run_times": ["search of a film's placings with PET-MAD (92 atoms): 92 s on 16 vCPUs (AMD EPYC).", "r²SCAN+rVV10 relaxation of a slab, 5 runs (32 to 92 atoms): 33 to 327 s each on 16 vCPUs (AMD EPYC, Intel Xeon)."]}